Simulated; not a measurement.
{"formula": "CoGa2O4", "space_group": "Imma", "property": "band gap and magnetic moments under pressure", "method": {"name": "r²SCAN+U (U = 2.3 eV on Co), from cells of slightly less and more volume with the shape and atoms relaxed, at 0 K", "program": "dft", "known_error": "In our tests of r²SCAN on nine mostly stiff crystals without moments, the gap's dE/d ln V was on average 1.0 eV from the measured one and its dE/dP 7 meV per GPa, though a soft crystal's error per GPa can be many times that, and those tests say nothing of a magnet's slopes."}, "notes": ["The remaining notes are on the crystal's structure and ground state.", "In our tests on oxides, the gap in r²SCAN with a U missed measured ones by 0.5 eV on average, and was about as often too wide as too narrow.", "r²SCAN+U can choose the wrong magnetic order, or give one to a crystal that really has none."], "values": {"gap_slope_with_pressure_meV_per_GPa": 20.5, "gap_slope_with_log_volume_eV": -4.2, "least_direct_gap_slope_with_log_volume_eV": -4.2, "log_moment_slope_with_log_volume": 0.07, "hydrostatic_bulk_modulus_GPa": 205}, "structure": {"cell": {"a": 5.794, "b": 5.936, "c": 8.355}, "sites": [["Co", "4c", 0.25, 0.25, 0.25], ["Ga", "4a", 0, 0, 0], ["Ga", "4e", 0, 0.25, 0.6345], ["O", "8h", 0, 0.0043, 0.235], ["O", "8i", 0.2349, 0.25, 0.9978]], "relaxed_in": "r²SCAN+U (U = 2.3 eV on Co)", "starting_structure": "a calculated one from the Alexandria database"}, "ground_state": {"method": "r²SCAN+U", "program": "dft", "energy_above_hull_meV_per_atom": 22, "band_gap_eV": 1.7, "magnetic_order": "antiferromagnetic"}, "notes_on_the_results": {"notes": ["With 2% less and more volume (steps of 0.02 in ln V), and the shape and atoms relaxed, in the same magnetic order, the pressure changes by +4.29 and −3.92 GPa, which is a bulk modulus of 205 GPa. Each 1% of volume changes a by 0.37%, b by 0.34% and c by 0.29%.", "The r²SCAN+U gap changes by +85 meV when squeezed and by −84 meV when stretched, so dE/d ln V is −4.20 eV and dE/dP is 20.5 meV per GPa.", "The gap stays direct, so the least direct gap has nearly the same slope.", "The integral of the spin density's size, which is 0.42 μB per atom, changes by −0.15% when squeezed and by +0.14% when stretched, so d ln m/d ln V is 0.07.", "The remaining notes are on the crystal's structure and ground state.", "The crystal lies 22 meV per atom above another structure of this formula, one from the Materials Project in space group Fd-3m."]}, "run_times": {"this_property": ["r²SCAN+U relaxation in a fixed cell, 6 runs (28 atoms, 150 k-points, spin-polarised): from 25 s (1 step) to 58 s (4 steps) on 16 vCPUs (AMD EPYC), summing to 4.2 min.", "r²SCAN+U single point with band energies, 3 runs (28 atoms, 150 k-points, bands at 47 k-points, spin-polarised): 22 to 29 s each on 16 vCPUs (AMD EPYC), summing to 77 s.", "Together these used 87 vCPU-minutes."]}}